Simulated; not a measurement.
{"formula": "C11H11Br2N2Sb", "space_group": "P2_1/m", "property": "band gap under pressure", "method": {"name": "r²SCAN+rVV10, from cells of slightly less and more volume with the shape and atoms relaxed, at 0 K", "program": "dft", "known_error": "In our tests of r²SCAN on nine mostly stiff crystals without moments, the gap's dE/d ln V was on average 1.0 eV from the measured one and its dE/dP 7 meV per GPa, though a soft crystal's error per GPa can be many times that."}, "notes": ["Its molecules, chains or layers are only weakly bound to one another, so the modulus, and any slope per GPa, is rough.", "The slopes leave out spin–orbit coupling, which can change them.", "The remaining notes are on the crystal's structure and ground state.", "In a crystal of molecules, the gap in r²SCAN+rVV10 was typically 35 to 45% narrower than by G₀W₀ in our tests."], "caution": "Some of these results are doubtful; see the notes after them.", "values": {"gap_slope_with_pressure_meV_per_GPa": -33.2, "gap_slope_with_log_volume_eV": 0.35, "least_direct_gap_slope_with_log_volume_eV": -0.14, "hydrostatic_bulk_modulus_GPa": 10.7}, "structure": {"cell": {"a": 5.639, "b": 16.418, "c": 6.989, "beta": 97.15}, "sites": [["N", "4f", 0.1374, 0.1683, 0.1591], ["H", "2e", 0.1397, 0.25, 0.628], ["H", "4f", 0.0169, 0.5274, 0.2425], ["H", "4f", 0.0384, 0.6955, 0.2208], ["H", "4f", 0.291, 0.0611, 0.0814], ["H", "4f", 0.2969, 0.5391, 0.5856], ["H", "4f", 0.3138, 0.6885, 0.5717], ["C", "2e", 0.0682, 0.25, 0.7652], ["C", "4f", 0.0001, 0.5382, 0.7518], ["C", "4f", 0.0266, 0.7052, 0.7461], ["C", "4f", 0.1533, 0.0869, 0.1586], ["C", "4f", 0.1729, 0.5753, 0.6564], ["C", "4f", 0.1845, 0.6595, 0.6514], ["Sb", "2e", 0.3733, 0.25, 0.9793], ["Br", "4f", 0.4895, 0.6125, 0.2244]], "relaxed_in": "r²SCAN+rVV10", "starting_structure": "a measured one from the Crystallography Open Database"}, "ground_state": {"method": "r²SCAN+rVV10", "program": "dft", "energy_above_hull_meV_per_atom": 211, "band_gap_eV": 2.12, "band_gap_with_spin_orbit_eV": 2.1, "magnetic_order": "none"}, "notes_on_the_results": {"notes": ["With 2% less and more volume (steps of 0.02 in ln V), and the shape and atoms relaxed, the pressure changes by +0.22 and −0.21 GPa, which is a bulk modulus of 10.7 GPa. Each 1% of volume changes a by 0.63%, b by −0.01% and c by 0.29%, and the angles too.", "The r²SCAN+rVV10 gap changes by −5 meV when squeezed and by +9 meV when stretched, so dE/d ln V is 0.35 eV and dE/dP is −33.2 meV per GPa. The two sides differ, so that slope is rough.", "The least direct gap changes by +5 meV when squeezed and by −1 meV when stretched, so its dE/d ln V is −0.14 eV and its dE/dP is 13.2 meV per GPa. The two sides differ, so that slope is rough.", "A slope of under 1 eV in the volume is within the method's error, so even its sign is unsure."]}, "run_times": {"this_property": ["r²SCAN+rVV10 relaxation in a fixed cell, 9 runs (54 atoms, 72 k-points): from 26 s (4 steps) to 2.3 min (10 steps) on 16 vCPUs, summing to 11 min.", "r²SCAN+rVV10 single point with band energies, 3 runs (54 atoms, 16 k-points): from 9 s (bands at 53 k-points) to 25 s (bands at 47 k-points) on 16 vCPUs, summing to 44 s.", "Together these used 3.1 vCPU-hours."]}}